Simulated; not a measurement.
{"reaction": "Ir(acac)(CO)2 → Ir(acac)(CO) + CO", "what": "Loss of CO from (acetylacetonato)dicarbonyliridium as a neutral molecule, in the gas", "ligands": {"acac": "acetylacetonato", "CO": "carbonyl"}, "about": "Each species is calculated as one uncharged molecule in vacuum, in its lowest form found, whatever its form in a real solid, liquid or vapour. Molecules are chosen to fill series, and some have never been made.", "series": ["Loss of CO from M(acac)(CO)2 as a neutral molecule, in the gas", "Loss of CO from Ir(CO)2Z as a neutral molecule, in the gas"], "method": {"program": "The DFT code, in Gaussian basis sets, with all electrons and scalar relativity (X2C).", "structures": "Shapes, conformers and spins were searched with the learned potential OrbMol-v2. The lowest few of each spin were then relaxed in PBE0-D3(BJ), which also gave the harmonic vibrations. That used x2c-TZVPPall on C and H, and the energies' basis on other atoms.", "energies": "Single points on those structures, each with a search for lower electronic states, in x2c-TZVPPall (quadruple zeta from K on) with added diffuse functions, and with no counterpoise correction. Open shells are unrestricted, and so is a singlet where that lowers it. Each species has the spin that is lowest in ωB97M-V, which is the main method. ωB97M(2) is a double hybrid. Its second-order term can fail badly for a partly filled d shell, above all in the first row.", "CCSD(T)": "On restricted Hartree–Fock orbitals, in x2c-TZVPPall, plus MP2's change on going to x2c-QZVPPall with added diffuse functions. Hf to Hg instead have cc-pwCVTZ-PP and cc-pwCVQZ-PP, with core potentials. The valence is correlated, with any shells just under it, and the rest is frozen. It isn't extrapolated to a complete basis.", "thermal_terms": "An ideal gas at 1 bar, of rigid rotors with PBE0-D3(BJ)'s unscaled harmonic vibrations. The entropy of modes under about 100 cm⁻¹ is damped by Grimme's formula. Only one conformer counts, so entropies and free energies of floppy molecules are rough. All the methods share these terms, and the spin–orbit shift.", "charges_and_bond_orders": "Intrinsic charges and spin populations come from the DFT code's own form of intrinsic atomic orbitals, and bond orders are Wiberg–Mayer indices in similar orbitals.", "spin_orbit_coupling": "Its shift is that of self-consistent two-component PBE0, in a triple-zeta basis with spin–orbit core potentials on heavy atoms. A light degenerate radical has its first-order lowering instead, and a free F, Cl or Br atom has its hydride's shift plus that lowering (an atom's from the DFT code's built-in PBE atom)."}, "check_against_measurements": "This reaction counts as unchecked, as the check had too few cases like it. On 25 measured binding enthalpies of neutral ligands (mostly CO on transition metals, and amines and ethers on group 13), ωB97M-V is off by a mean of 13 kJ/mol (12%), and misses the marks that were set beforehand.", "check_of_the_search": "Of 139 random reactions that were searched again, with 2.5 times the effort and other random starts, 0 of 263 species and 2 of 32 saddles came out over 4 kJ/mol lower. The largest fall in a barrier was 41 kJ/mol (13%). The reaction enthalpies moved by a mean of 0.1 kJ/mol (0.04%). That leaves out 1 whose repeat hadn't ended.", "products_less_reactants": {"enthalpy_at_298_K_kJ_per_mol": {"ωB97M-V": 273.8, "PBE0-D3(BJ)": 302.5, "r²SCAN-D4": 311.5, "ωB97M(2)": 292.5, "CCSD(T)": 284.5}, "agreement": "The 5 values agree on its sign. They span 38 kJ/mol, or 14% of ωB97M-V's.", "its_parts_kJ_per_mol": {"ωB97M-V electronic energy": 288.3, "spin–orbit shift": -7.1, "PBE0-D3(BJ) zero-point energy": -10.5, "heating to 298 K": 3.1}, "PBE0-D3(BJ)_entropy_at_298_K_J_per_mol_K": 164, "ωB97M-V_Gibbs_energy_at_1_bar_kJ_per_mol": {"298 K": 225, "500 K": 191, "700 K": 157}, "D3(BJ)_dispersion's_part_of_PBE0's_value_kJ_per_mol": 7.0}, "the_broken_bond_in_PBE0-D3(BJ)": {"ligand": "CO", "distances_Å": {"Ir–C": 1.832}, "bond_order": 1.16, "relaxed_force_constant_N_per_m": 454, "ligand's_intrinsic_charge_e": -0.04, "ligand's_Bader_charge_e": -0.13, "electronic_energy_to_part_the_unrelaxed_fragments_kJ_per_mol": 334, "their_relaxation_afterwards_kJ_per_mol": {"the rest": -15, "the ligand": -2}}, "ceilings_on_the_rate": {"method": "A rough ceiling, as no path was searched: the equilibrium constant, times the rate at which the two products would rejoin if every collision of hard spheres 5 Å across did so, and at most kT/h. A barrier to rejoining, a change of spin or the need to line up makes the real rate lower, perhaps by powers of ten. It's the forward rate alone, in the high-pressure limit, so a small molecule at a reactor's pressure can be far slower, and a surface far faster. The rates aren't checked against measurements, and an error of 10 kJ/mol changes one 8-fold at 300 °C. The methods share their entropies, whose error can be tenfold too, and isn't in the spread.", "200 °C": {"log10_of_the_rate_per_s": {"ωB97M-V": -11.7, "PBE0-D3(BJ)": -14.8, "r²SCAN-D4": -15.8, "ωB97M(2)": -13.8, "CCSD(T)": -12.9}, "spread_across_methods_in_powers_of_ten": 4.2, "in_ωB97M-V": {"set_by": "the products' parting", "ΔH_kJ_per_mol": 273, "log10_of_the_prefactor_of_exp(−ΔH/RT)_per_s": 18.4}}, "300 °C": {"log10_of_the_rate_per_s": {"ωB97M-V": -6.4, "PBE0-D3(BJ)": -9.0, "r²SCAN-D4": -9.9, "ωB97M(2)": -8.1, "CCSD(T)": -7.4}, "spread_across_methods_in_powers_of_ten": 3.4, "in_ωB97M-V": {"set_by": "the products' parting", "ΔH_kJ_per_mol": 272, "log10_of_the_prefactor_of_exp(−ΔH/RT)_per_s": 18.4}}, "400 °C": {"log10_of_the_rate_per_s": {"ωB97M-V": -2.7, "PBE0-D3(BJ)": -5.0, "r²SCAN-D4": -5.7, "ωB97M(2)": -4.2, "CCSD(T)": -3.6}, "spread_across_methods_in_powers_of_ten": 2.9, "in_ωB97M-V": {"set_by": "the products' parting", "ΔH_kJ_per_mol": 271, "log10_of_the_prefactor_of_exp(−ΔH/RT)_per_s": 18.3}}}, "species": [{"species": "Ir(acac)(CO)2", "name": "(acetylacetonato)dicarbonyliridium", "formula": "C7H7IrO4", "spin": "singlet", "spins_tried": ["singlet", "triplet"], "starts_relaxed": {"by the learned potential": 30, "by DFT, until clearly higher": 3}, "in_PBE0-D3(BJ)": {"bonds_to_the_centre": [{"ligand": "acac", "count": 1, "binds": "by 2 of its 2 possible donor atoms", "distances_Å": {"Ir–O": [2.024, 2.024]}, "sum_of_those_bonds'_orders": 0.68, "ligand's_intrinsic_charge_e": -0.47}, {"ligand": "CO", "count": 2, "distances_Å": {"Ir–C": 1.832}, "bond_order": 1.16, "relaxed_force_constant_N_per_m": 454, "ligand's_intrinsic_charge_e": -0.04}], "angles_degrees": {"C–Ir–C": [89], "C–Ir–O": [91, 180], "O–Ir–O": [88]}, "centre's_charge_e": {"intrinsic": 0.55, "Bader": 0.84}, "dipole_moment_D": 4.69, "highest_filled_level_eV": -6.84, "orbital_gap_eV": 5.11, "zero_point_energy_kJ_per_mol": 345.7, "entropy_at_298_K_J_per_mol_K": 473, "strongest_harmonic_infrared_bands_[cm⁻¹,km/mol]": [[1442, 112], [1590, 408], [1640, 514], [2099, 1023], [2169, 899]], "atoms_Å": "Ir 0.000 0.000 0.000; C 2.951 -2.789 -1.448; C 2.173 -1.515 -1.368; O 1.278 -1.499 -0.464; C 2.457 -0.470 -2.243; C 1.796 0.756 -2.256; C 2.190 1.806 -3.245; O 0.848 1.092 -1.478; H 3.706 -2.763 -2.231; H 3.431 -2.977 -0.486; H 2.264 -3.618 -1.632; H 3.247 -0.621 -2.964; H 2.490 2.708 -2.710; H 1.322 2.068 -3.853; H 3.001 1.480 -3.892; C -0.758 -1.000 1.335; O -1.226 -1.629 2.166; C -1.151 1.365 0.409; O -1.866 2.220 0.660"}}, {"species": "Ir(acac)(CO)", "name": "(acetylacetonato)(carbonyl)iridium", "formula": "C6H7IrO3", "spin": "singlet", "spins_tried": ["singlet", "triplet"], "starts_relaxed": {"by the learned potential": 46, "by DFT, until clearly higher": 3}, "in_PBE0-D3(BJ)": {"bonds_to_the_centre": [{"ligand": "acac", "count": 1, "binds": "by 2 of its 2 possible donor atoms", "distances_Å": {"Ir–O": [1.931, 1.992]}, "sum_of_those_bonds'_orders": 1.05, "ligand's_intrinsic_charge_e": -0.36}, {"ligand": "CO", "count": 1, "distances_Å": {"Ir–C": 1.818}, "bond_order": 1.28, "relaxed_force_constant_N_per_m": 474, "ligand's_intrinsic_charge_e": -0.11}], "angles_degrees": {"C–Ir–O": [91, 174], "O–Ir–O": [94]}, "centre's_charge_e": {"intrinsic": 0.48, "Bader": 0.73}, "dipole_moment_D": 4.79, "highest_filled_level_eV": -6.11, "orbital_gap_eV": 3.64, "zero_point_energy_kJ_per_mol": 321.8, "entropy_at_298_K_J_per_mol_K": 439, "strongest_harmonic_infrared_bands_[cm⁻¹,km/mol]": [[1443, 105], [1469, 77], [1575, 330], [1608, 273], [2092, 1229]], "atoms_Å": "Ir 0.000 0.000 0.000; C -1.029 -3.265 -2.394; C -0.178 -2.181 -1.812; O -0.809 -1.475 -0.949; C 1.143 -2.038 -2.222; C 2.050 -1.081 -1.761; C 3.444 -1.042 -2.297; O 1.772 -0.201 -0.888; H -1.946 -2.833 -2.797; H -0.508 -3.810 -3.178; H -1.318 -3.962 -1.604; H 1.497 -2.735 -2.967; H 3.635 -1.844 -3.006; H 4.151 -1.110 -1.469; H 3.613 -0.080 -2.786; C -1.546 0.322 0.900; O -2.515 0.540 1.478"}}, {"species": "CO", "name": "carbon monoxide", "formula": "CO", "smiles": "[C-]#[O+]", "spin": "singlet"}], "run_times": ["search over shapes, conformers and spins, with the learned potential OrbMol-v2, 3 runs (2 to 19 atoms): 11 to 129 s each on 4 vCPUs (AMD EPYC, Intel Xeon).", "PBE0-D3(BJ) relaxations and vibrations, in the DFT code, 2 runs (17 to 19 atoms): 833 to 1,023 s each on 8 vCPUs (AMD EPYC).", "single points in four functionals, with PBE0's charges and bond orders, in the DFT code, 2 runs (17 to 19 atoms): 225 to 605 s each on 8 vCPUs (AMD EPYC).", "PBE0-D3(BJ) relaxations and vibrations, in the DFT code (2 atoms): 6 s on 4 vCPUs (AMD EPYC).", "single points in four functionals, with PBE0's charges and bond orders, in the DFT code (2 atoms): 9 s on 4 vCPUs (AMD EPYC).", "PBE0 single points without and with spin–orbit coupling, in the DFT code, 2 runs (17 to 19 atoms): 18 to 30 s each on 8 vCPUs (AMD EPYC).", "CCSD(T) in a triple-zeta basis, and MP2 in a quadruple-zeta one, in the DFT code (19 atoms): 33 s on one H200.", "CCSD(T) in a triple-zeta basis, and MP2 in a quadruple-zeta one, in the DFT code (17 atoms): 454 s on 32 vCPUs (AMD EPYC).", "PBE0 single points without and with spin–orbit coupling, in the DFT code (2 atoms): 3 s on 4 vCPUs (AMD EPYC).", "CCSD(T) in a triple-zeta basis, and MP2 in a quadruple-zeta one, in the DFT code (2 atoms): 3 s on 4 vCPUs (AMD EPYC).", "PBE0-D3(BJ) single points of the two unrelaxed fragments, in the DFT code (17 atoms): 78 s on 8 vCPUs (AMD EPYC)."]}